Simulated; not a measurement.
{"formula": "Y2GeTaN5", "space_group": "Cmc2_1", "property": "piezoelectric response", "method": {"name": "r²SCAN, from the Berry phases and stresses of strained cells, the Born charges and the vibrations at Γ, at 0 K", "program": "dft", "known_error": "In our tests of r²SCAN on three crystals like wurtzite, d₃₃ was 2 to 20% from the measured one, and a soft crystal's coefficients, or those whose electrons' and atoms' parts largely cancel, can be much further off."}, "notes": ["The values leave out spin–orbit coupling."], "structure": {"cell": {"a": 3.16, "b": 13.604, "c": 10.119}, "sites": [["Y", "4a", 0, 0.1177, 0], ["Y", "4a", 0, 0.1297, 0.4322], ["Ge", "4a", 0, 0.4918, 0.2387], ["Ta", "4a", 0, 0.2249, 0.7072], ["N", "4a", 0, 0.0587, 0.6672], ["N", "4a", 0, 0.2854, 0.0694], ["N", "4a", 0, 0.2959, 0.342], ["N", "4a", 0, 0.3705, 0.7017], ["N", "4a", 0, 0.4998, 0.4209]], "relaxed_in": "r²SCAN", "starting_structure": "a calculated one from the Alexandria database"}, "values": {"largest_longitudinal_e_C_per_m2": null, "largest_longitudinal_d_pC_per_N": null, "largest_shear_d_pC_per_N": null, "size_of_hydrostatic_d_pC_per_N": null, "largest_longitudinal_g_mV_m_per_N": null, "largest_thickness_coupling_k2_percent": null, "largest_shear_thickness_coupling_k2_percent": null, "largest_clamped_film_e31f_C_per_m2": null, "largest_harvesting_figure_GPa": null, "e_C_per_m2": null, "d_pC_per_N": null}, "ground_state": {"method": "r²SCAN", "program": "dft", "energy_above_hull_meV_per_atom": 0, "magnetic_order": "none"}, "notes_on_the_results": {"notes": ["No reliable coefficients were found. A vibration at Γ is imaginary, at 91i cm⁻¹, so in r²SCAN the crystal would distort, unless zero-point motion or heat holds it. The response to a strain is given only at a minimum. That vibration's kinetic energy is 61% Ta, 17% N and 17% Y. Moving the atoms along the vibration at 91i cm⁻¹ would lower the space group to Cc.", "The remaining notes are on the crystal's structure and ground state.", "At its size, the gap in r²SCAN is typically 20 to 40% too narrow, by our tests, and can be under half the real one."]}, "run_times": {"this_property": ["r²SCAN DFPT Γ-point phonons, permittivity and Born charges with their ground state (18 atoms, 120 k-points, 675-point k-mesh for the density and further k-points of its own for the field's response): 3.2 min on 16 vCPUs (Intel Xeon)."]}}